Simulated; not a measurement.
{"formula": "K2Pt(CN)4Br2", "space_group": "P2_1/c", "property": "spin–orbit splittings at the band edges", "method": {"name": "r²SCAN with spin–orbit coupling", "program": "dft", "known_error": "In our tests on 11 semiconductors with no atom heavier than tellurium, r²SCAN's split-off energies were typically 5% under the measured ones (in Carrier and Wei, arXiv:cond-mat/0403409), while its gaps are usually too narrow, and its spin splittings have had only one test against measurement (Sakano et al., arXiv:1205.3005)."}, "notes": ["The bands, and so the gap, were made self-consistent with spin–orbit coupling, with no atom moved.", "The crystal has an inversion, which with time reversal keeps every level twofold, so no band's spins are split.", "The remaining notes are on the crystal's structure and ground state.", "In our tests on compounds of Rh, Ir, Pd, Pt or Au with oxygen or a halogen, the gap in r²SCAN was typically 30 to 50% narrower than HSE06's, which may itself be too wide."], "structure": {"cell": {"a": 7.207, "b": 8.979, "c": 8.679, "beta": 106.76}, "sites": [["K", "4e", 0.4986, 0.2239, 0.6225], ["Pt", "2a", 0, 0, 0], ["C", "4e", 0.1959, 0.0468, 0.2099], ["C", "4e", 0.204, 0.0382, 0.8892], ["N", "4e", 0.3167, 0.073, 0.3275], ["N", "4e", 0.3284, 0.0606, 0.8324], ["Br", "4e", 0.1036, 0.7322, 0.0334]], "relaxed_in": "r²SCAN", "starting_structure": "a measured one from the Crystallography Open Database"}, "values": {"r²SCAN_gap_without_the_coupling_eV": 2.25, "r²SCAN_gap_with_the_coupling_eV": 2.21, "valence_top_at": "Γ", "conduction_bottom_at": "Γ", "valence_spin_splitting_meV": 0, "valence_spin_splitting_coefficient_α_eV_Å": 0, "conduction_spin_splitting_meV": 0, "conduction_spin_splitting_coefficient_α_eV_Å": 0}, "ground_state": {"method": "r²SCAN", "program": "dft", "energy_above_hull_meV_per_atom": 335, "magnetic_order": "none"}, "notes_on_the_results": {"notes": ["Without the coupling, neither edge is a threefold level that lies clear of the other bands, so no split-off energy is given."]}, "run_times": {"this_property": ["r²SCAN+SOC single point with band energies (26 atoms, 20 k-points, with a search for the band edges over many further k-points): 22 s on 16 vCPUs (AMD EPYC)."]}}